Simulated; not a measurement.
{"formula": "C12H21ClN2O", "space_group": "P-1", "property": "refractive index and optical absorption", "method": {"name": "r²SCAN+rVV10 by independent particles, moved to HSE06's gap, without excitons, local fields, phonons or spin–orbit coupling", "program": "dft", "known_error": "In our tests on three crystals of molecules or rare-gas atoms the refractive index was 6 to 9% too high, partly because their relaxed cells are denser than the measured ones."}, "notes": ["Local fields, which are strong in a molecule or a molecular ion, would lower the index most along its bonds, and can halve the birefringence, though they hardly changed a carbonate's.", "The onsets rest on HSE06's gap, which is too narrow in such crystals, and leave out excitons, which lower a real edge and so take back much of that error, or reverse it. In our two tests, that gap lay 0.3 and 0.4 eV above the measured edge of absorption.", "Coordinates of k are in the reciprocal axes of the conventional cell.", "The remaining notes are on the crystal's structure and ground state.", "In a crystal of molecules, the gap in r²SCAN+rVV10 was typically 35 to 45% narrower than by G₀W₀ in our tests."], "values": {"refractive_index_at_long_wavelengths": 1.68, "electronic_permittivity": 2.82, "refractive_index_at_589_nm": 1.71, "refractive_index_at_589_nm_by_polarisation": {"at 19° from b": 1.59, "at 35° from c": 1.76, "at 29° from a": 1.77}, "birefringence_at_long_wavelengths": 0.166, "birefringence_at_589_nm": 0.187, "abbe_number": 34, "onset_of_direct_absorption_at_1_per_μm_eV": 5.08, "onset_above_band_gap_eV": 0.03, "onset_of_direct_absorption_at_10_per_μm_eV": 5.1, "direct_absorption_at_589_nm_per_μm": 0, "efficiency_of_an_ideal_solar_cell_0.5_μm_thick_by_direct_absorption_percent": 0.0}, "structure": {"cell": {"a": 7.447, "b": 9.267, "c": 10.192, "alpha": 73.95, "beta": 75.15, "gamma": 69.58}, "sites": [["C", "2i", 0.0443, 0.4298, 0.3352], ["C", "2i", 0.0766, 0.8205, 0.3255], ["C", "2i", 0.0942, 0.7377, 0.4622], ["C", "2i", 0.1157, 0.1177, 0.7225], ["C", "2i", 0.191, 0.1498, 0.3818], ["C", "2i", 0.2281, 0.9319, 0.0856], ["C", "2i", 0.238, 0.455, 0.26], ["C", "2i", 0.2436, 0.8442, 0.2317], ["C", "2i", 0.2753, 0.681, 0.504], ["C", "2i", 0.388, 0.1669, 0.306], ["C", "2i", 0.4238, 0.7848, 0.2745], ["C", "2i", 0.4395, 0.704, 0.4098], ["H", "2i", 0.0334, 0.576, 0.7408], ["H", "2i", 0.043, 0.4696, 0.6172], ["H", "2i", 0.1049, 0.1553, 0.8178], ["H", "2i", 0.0707, 0.3194, 0.0165], ["H", "2i", 0.1132, 0.1358, 0.3096], ["H", "2i", 0.1638, -0.0113, 0.7471], ["H", "2i", 0.1159, 0.0459, 0.0825], ["H", "2i", 0.1884, 0.8664, 0.0287], ["H", "2i", 0.2115, 0.0429, 0.4628], ["H", "2i", 0.2271, 0.1587, 0.6438], ["H", "2i", 0.2137, 0.4153, 0.9339], ["H", "2i", 0.2191, 0.5571, 0.1744], ["H", "2i", 0.2876, 0.6207, 0.6102], ["H", "2i", 0.3169, 0.4696, 0.3298], ["H", "2i", 0.3012, 0.3082, 0.1201], ["H", "2i", 0.3661, 0.952, 0.0298], ["H", "2i", 0.4197, 0.3418, 0.5578], ["H", "2i", 0.4725, 0.1725, 0.3767], ["H", "2i", 0.4704, 0.0696, 0.2535], ["H", "2i", 0.4475, 0.1997, 0.7999], ["H", "2i", 0.4992, 0.3306, 0.155], ["O", "2i", 0.2093, 0.3093, 0.9833], ["N", "2i", 0.0764, 0.2868, 0.4436], ["N", "2i", 0.3625, 0.3156, 0.1994], ["Cl", "2i", 0.2256, 0.6522, 0.8863]], "relaxed_in": "r²SCAN+rVV10", "starting_structure": "a measured one from the Crystallography Open Database"}, "ground_state": {"method": "r²SCAN+rVV10", "program": "dft", "energy_above_hull_meV_per_atom": 113, "magnetic_order": "none"}, "notes_on_the_results": {"notes": ["Every transition is moved up by 0.92 eV, which makes the least direct gap 5.08 eV, as in HSE06. The band gap in HSE06 is 5.06 eV, and without phonons nothing is absorbed between the two.", "The transition across r²SCAN+rVV10's least direct gap, at a point near k = (0.37, 0.5, 0.59), is weak: its Kane energy 2|p|²/m is 0.28 eV, as a mean over polarisations. The first transition at that point whose mean Kane energy is 1 eV or more lies 0.72 eV higher. But absorption is strong just above that gap, so the transition across the least direct gap doesn't describe the edge.", "Some polarisation reaches 1 per μm at 5.08 eV, and at 5.37 eV all of them do, a spread of 0.29 eV. The first polarisation lies at 47° from c and the last at 18° from b, 78° apart.", "Up to 12 eV, the mean ε₂, smoothed by 0.1 eV, has peaks of 2.1 at 5.4 eV and 3.5 at 5.9 eV."]}, "run_times": {"this_property": ["HSE06 single point with band energies (74 atoms, 12 k-points, bands at 7 k-points): 27 s on 32 vCPUs (AMD EPYC).", "r²SCAN+rVV10 single point with independent-particle optics (74 atoms, 36 k-points, 255 bands, k·p interpolation between the k-points): 31 s on 16 vCPUs (AMD EPYC).", "r²SCAN+rVV10 single point with independent-particle optics (74 atoms, 36 k-points, 1 k-point for the optics, 106 empty bands): 33 s on 16 vCPUs (AMD EPYC).", "Together these used 31 vCPU-minutes."]}}